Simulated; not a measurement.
{"defect": "interstitial In", "place": "0.3 Å into the amorphous In₃GaZn₂O₈ from interface 1, amorphous In₃GaZn₂O₈ under amorphous Al₂O₃", "stack": "amorphous Al₂O₃ on amorphous In₃GaZn₂O₈", "series": ["interstitial In in a stack of amorphous Al₂O₃ on amorphous In₃GaZn₂O₈, by its depth at interface 1, amorphous In₃GaZn₂O₈ under amorphous Al₂O₃"], "model": "The clean cell has 270 atoms and is 11.0 × 11.0 Å in the plane. It repeats 15 Å of amorphous In₃GaZn₂O₈ and 12 Å of amorphous Al₂O₃, with no vacuum. The periodic stack has 15 Å of amorphous In₃GaZn₂O₈ and 12 Å of amorphous Al₂O₃, with two abrupt interfaces and no hydrogen. Both glasses were melted and quenched together, with walls to keep their cations from mixing, on the learned potential NEP89, and then annealed on the learned potential PET-MAD, while a restraint kept the layers from polarising along the normal. This one was chosen from 8 that r²SCAN relaxed, by their energies, gaps, built-in fields and odd coordinations. It was quenched as InGaZnO₄, and In then replaced half of the Ga, evenly in depth and on the sites with more neighbours. r²SCAN aged it by keeping whichever of 882 local disturbances lowered it, and relaxed its atoms and its period at a fixed area. The glass rearranged on that replacement, with atoms moving by up to 2.1 Å, so a site may have other neighbours than in the InGaZnO₄ stack. It is one model of many possible local structures.", "method": "Plane-wave PAW DFT in our DFT code, with waves that fade out about a cutoff of 510 eV and end at 561, the one k-point (¼, ¼, ¼) and 0.01 eV of Gaussian smearing. The meta-GGA r²SCAN and the screened hybrid HSE06 each relaxed all the atoms, at a fixed lattice. The learned potential PET-MAD, which knows no charge, relaxed 74 starts near this site and proposed 28 forms. Rough neutral single points, and then the relaxed states' orbitals, suggested which charges could be stable with the Fermi level between about -0.1 and 3.9 eV on HSE06's scale below. No charge past ±4 was tried, nor past ±2 in a cell that differs from the clean one only by an O atom or an added H. r²SCAN relaxed the likeliest forms, and some that were built by rule, with the charge +3, +2, +1 or 0. In each charge that it held, it also relaxed any new form among the lowest two that another learned potential found from those forms and 32 or more distortions. That search had two rounds, whose starts and forms are counted together, repeats included. The second had more and other distortions, and handed up to twice as many forms to r²SCAN. In the end, in the model of the images, one Gaussian and its dipole were replaced, unless that gave a lower energy, by three Gaussian charges of either sign, at the defect's centre and 4 Å above and below it, which add up to its own and are fitted to the far atoms' potential. The forms were then ranked again. HSE06 relaxed the lowest of them and further starts, with the charge +3, +2, +1 or 0. Each charge's lowest state was then solved again, in every functional, with a free spin and a search for lower electronic states. A charge counts only if it stays at the defect. Its periodic images are removed by this study's own solution of Komsa and Pasquarello's model, with a Gaussian charge and a fitted dipole between layers of calculated permittivity, lined up at the far atoms. As a check, HSE06 relaxed each state again in a cell of twice the area, without that search. A layer's band edges are calculated apart, in the same functional on a k-mesh, and lined up by the potential at its inner atoms. They are the bulk material's, and lack a thin layer's confinement, though a monolayer's are those of the lone sheet. A crystal's have r²SCAN's shift from spin–orbit coupling, which nothing else has, and a glass's lie in the tails of its bands. No energy has vibrations or temperature.", "known_errors": "Against 10 measured levels of dangling bonds at Si and SiC under SiO₂, HSE06 was 0.58 eV off on average (28% of the gap). That failed our check, as it did no better between like cases than predicting no change. On Si its +1/0 levels were on average 0.31 eV too low (28%), and its 0/−1 levels 0.13 eV too high (12%). On SiC those of a C adatom over a second-layer C, which may not be the measured centre, were 2.01 eV too high (62%). Against 46 measured levels of main-group defects in bulk crystals, placed in the middle of such stacks' channels, HSE06 gave a value for 43, and was 0.13 eV off on average (7% of the gap). That missed our marks, but beat predicting no change between like cases. Against 24 measured levels of transition metals placed likewise, HSE06 was 0.18 eV off on average (13% of the gap). That passed our check. Against 9 measured levels in insulators, which are less surely assigned, HSE06 gave a value for 7, and was 0.54 eV off on average (8% of the insulator's calculated gap), mostly too low. That missed our marks, but beat predicting no change between like cases. Against 36 measured valence offsets at insulators, HSE06 was 0.73 eV off on average (36% of their size), mostly too low. That missed our marks, but beat predicting no change between like cases. HSE06's isotropic hyperfine couplings were a median of 22% from 9 measured ones. That missed our marks, but beat predicting no change between like cases. A 4×4 k-mesh moved r²SCAN's formation energies of seven defects by up to 0.03 eV (about 1%) in a stack on Si that is 12 Å wide, and a Si vacancy's by 0.18 eV (about 5%) in one of 11 Å. The search for forms had one round unless the method says two, and it can miss a lower one, above all in a glass. After one round, a harder search put some charge over 0.1 eV lower in r²SCAN in 18 of 70 random defects, by 0.55 eV on average (19% of those formation energies) and up to 1.3. After two, a third round did so in 8 of 50 others, by 0.47 eV on average (23% of those formation energies) and up to 1.0. A state with fewer than two unpaired electrons had our DFT code's light search for lower electronic states, and its standard one lowered none of 180 such states. In 139 defects, VASP's r²SCAN levels on the same structures differed by 0.02 eV on average (0.8% of the first layer's HSE06 gap).", "notes": ["In HSE06's charge +3 the atoms that have moved or rebonded reach nearly or right across the cell, so that form may need its own periodic images. ", "A level within about 1 eV of an edge of amorphous In₃GaZn₂O₈ may be that of a carrier which the glass traps by itself, beside the defect.", "In HSE06 the valence band of amorphous Al₂O₃ reaches into the gap of amorphous In₃GaZn₂O₈, to 0.17 eV, so a level or a Fermi level under that lies in that band.", "At a level outside the gap of amorphous In₃GaZn₂O₈, one of the two charges would in time give its carrier to those bands. It stays at the defect here, since this thin cell's gap is wider or its own atoms hold it."], "conventions": "Edges, levels and orbitals count from each functional's own valence edge of amorphous In₃GaZn₂O₈, where that layer comes nearest to the defect. A formation energy has the Fermi level there, and exchanges atoms with tetragonal In. A solid element has its r²SCAN structure, a dense k-mesh, and no spin unless it's Cr, Mn, Fe, Co or Ni. A hybrid's energy for a metal is a doubtful zero, as the program often warned there of an unstable state, and its search lowered Co and Ni by 0.1 to 0.3 eV an atom. Atoms keep their numbers in the clean stack. The near atoms' places count from the defect's centre, with z across the layers. Each is at its periodic image nearest that, so a bond may cross the cell's edge. An IAO charge is an atom's charge in our DFT code's intrinsic atomic orbitals. A distortion includes any shift of whole layers against each other, which so small a cell can exaggerate.", "band_edges_eV": {"HSE06": {"amorphous In₃GaZn₂O₈": {"valence": 0.0, "conduction": 2.26}, "amorphous Al₂O₃": {"valence": 0.17, "conduction": 5.61}}, "HISS": {"amorphous In₃GaZn₂O₈": {"valence": 0.0, "conduction": 3.19}, "amorphous Al₂O₃": {"valence": 0.08, "conduction": 6.59}}, "TASK": {"amorphous In₃GaZn₂O₈": {"valence": 0.0, "conduction": 2.07}, "amorphous Al₂O₃": {"valence": 0.06, "conduction": 6.17}}, "r²SCAN": {"amorphous In₃GaZn₂O₈": {"valence": 0.0, "conduction": 1.18}, "amorphous Al₂O₃": {"valence": 0.16, "conduction": 4.53}}}, "lowest held charges as the Fermi level rises through the gap of amorphous In₃GaZn₂O₈": {"HSE06": ["+3"], "HISS": ["+3", "+1"], "TASK": ["+3", "+1"], "r²SCAN": ["+3"]}, "charge_transition_levels": [{"charges": "+3/+2", "eV": {"HSE06": 2.92, "HISS": 3.44, "TASK": 1.94, "r²SCAN": 1.88}, "against amorphous In₃GaZn₂O₈": {"over the conduction edge": ["HSE06", "HISS", "r²SCAN"], "in the gap": ["TASK"]}, "in_HSE06": {"both_charges_can_be_the_lowest": false, "mass_weighted_distortion_angstrom_root_u": 18.5, "note": "The two charges differ in their bonds, so the distortion and any relaxation energy include that rebonding, which may have a barrier.", "from the edges of amorphous In₃GaZn₂O₈, eV": {"over_valence": 2.92, "under_conduction": -0.66}, "from the edges of amorphous Al₂O₃, eV": {"over_valence": 2.75, "under_conduction": 2.69}, "at the fixed atoms of charge +2": {"vertical_level_eV": 0.78, "relaxation_energy_eV": 2.14}}}, {"charges": "+3/+1", "eV": {"HSE06": 2.54, "HISS": 3.09, "TASK": 1.81, "r²SCAN": 1.61}, "against amorphous In₃GaZn₂O₈": {"over the conduction edge": ["HSE06", "r²SCAN"], "in the gap": ["HISS", "TASK"]}, "in_HSE06": {"both_charges_can_be_the_lowest": true, "mass_weighted_distortion_angstrom_root_u": 18.8, "note": "The two charges differ in their bonds, so the distortion and any relaxation energy include that rebonding, which may have a barrier.", "from the edges of amorphous In₃GaZn₂O₈, eV": {"over_valence": 2.54, "under_conduction": -0.28}, "from the edges of amorphous Al₂O₃, eV": {"over_valence": 2.37, "under_conduction": 3.07}}}, {"charges": "+2/+1", "eV": {"HSE06": 2.17, "HISS": 2.74, "TASK": 1.67, "r²SCAN": 1.34}, "against amorphous In₃GaZn₂O₈": {"in the gap": ["HSE06", "HISS", "TASK"], "over the conduction edge": ["r²SCAN"]}, "in_HSE06": {"both_charges_can_be_the_lowest": false, "mass_weighted_distortion_angstrom_root_u": 3.2, "from the edges of amorphous In₃GaZn₂O₈, eV": {"over_valence": 2.17, "under_conduction": 0.1}, "from the edges of amorphous Al₂O₃, eV": {"over_valence": 1.99, "under_conduction": 3.44}, "at the fixed atoms of charge +1": {"vertical_level_eV": 1.11, "relaxation_energy_eV": 1.06}, "eV in a cell of twice the area": 2.21}}], "U = E(q+1) + E(q−1) − 2E(q), in eV, by q": {"+2": {"HSE06": -0.75, "HISS": -0.7, "TASK": -0.27, "r²SCAN": -0.54}}, "charge_states": [{"charge": "+3", "formation_energy_eV": {"HSE06": -6.14, "HISS": -7.67, "r²SCAN": -3.87}, "in_HSE06": {"net_spin_moment_mu_B": 0, "atoms": [{"atom": "In271", "bonds_angstrom": {"O83": 2.037, "O246": 2.116, "O204": 2.128, "O240": 2.244, "O253": 2.272}, "iao_charge": 1.29}, {"atom": "Ga8", "bonds_angstrom": {"O117": 1.823, "O253": 1.855, "O130": 1.858, "O204": 2.082, "O218": 2.153}, "iao_charge": 1.08, "iao_charge_in_the_clean_stack": 1.11}, {"atom": "O83", "bonds_angstrom": {"Al168": 1.824, "In271": 2.037, "In12": 2.037}, "bond_angles_degrees": [96.2, 115.0, 133.1], "iao_charge": -0.84, "iao_charge_in_the_clean_stack": -0.83}, {"atom": "In12", "bonds_angstrom": {"O83": 2.037, "O74": 2.039, "O119": 2.081, "O259": 2.095}, "bond_angles_degrees": [73.3, 94.4, 99.6, 115.6, 125.8, 130.3], "iao_charge": 1.26, "iao_charge_in_the_clean_stack": 1.26}, {"atom": "O268", "bonds_angstrom": {"Al180": 1.975, "In3": 2.027, "Zn47": 2.123}, "bond_angles_degrees": [96.7, 98.6, 141.3], "iao_charge": -0.94, "iao_charge_in_the_clean_stack": -0.87}, {"atom": "In29", "bonds_angstrom": {"O64": 2.099, "O110": 2.099, "O261": 2.132, "O263": 2.193, "O245": 2.205}, "iao_charge": 1.18, "iao_charge_in_the_clean_stack": 1.17}, {"atom": "O104", "bonds_angstrom": {"In38": 2.128, "In10": 2.147, "Zn44": 2.287}, "bond_angles_degrees": [96.4, 98.1, 109.2], "iao_charge": -0.96, "iao_charge_in_the_clean_stack": -0.91}, {"atom": "In31", "bonds_angstrom": {"O112": 2.012, "O130": 2.02, "O70": 2.048, "O206": 2.118}, "bond_angles_degrees": [86.5, 93.8, 109.4, 120.1, 124.0, 124.7], "iao_charge": 1.24, "iao_charge_in_the_clean_stack": 1.25}], "new_bonds_angstrom": {"Ga7–O117": 1.99, "Ga8–O130": 1.86, "Ga8–O218": 2.15, "Zn44–O104": 2.29, "Zn47–O268": 2.12, "Zn59–O138": 2.17, "O82–Al149": 1.96, "O83–In271": 2.04, "O115–Al182": 2.02, "O134–Al171": 2.04, "Al172–O221": 1.98, "O204–In271": 2.13, "O240–In271": 2.24, "O246–In271": 2.12, "O253–In271": 2.27}, "broken_bonds_angstrom": {"Ga8–O83": 3.06, "In12–O268": 2.51, "In29–O104": 2.59, "In31–O117": 3.76, "In40–O130": 2.87, "In40–O246": 2.87, "Zn47–O240": 2.87, "O82–Al171": 2.41, "O82–Al176": 2.84, "O124–Al155": 2.42}, "largest_move_of_a_host_atom_angstrom": {"within 5 Å": 1.01, "beyond": 0.7}, "included_correction_for_periodic_images_eV": 0.65, "near_atoms_angstrom": {"In271": [-0.3, -0.31, 0.06], "O246": [-0.01, 1.41, -1.15], "O240": [-0.07, 1.08, 1.81], "O204": [-2.34, 0.22, 0.38], "O253": [-1.15, -0.83, -1.98], "O83": [-1.01, -2.21, 0.23], "O101": [2.04, -0.71, 1.44], "Ga18": [-0.16, 0.55, -2.84], "O193": [2.19, -1.03, -1.59], "Zn47": [1.06, 2.73, -0.24], "Ga11": [2.94, -0.14, -0.19], "O61": [-1.07, -1.19, 2.51], "Al164": [1.45, 0.57, 2.61], "Al172": [-2.05, 0.24, 2.29], "O216": [2.73, 1.7, -0.09], "Ga8": [-2.91, -0.52, -1.48], "Al168": [-1.04, -2.87, 1.93], "O130": [-3.58, 1.21, -1.47], "In12": [-0.53, -3.96, -0.68], "Zn44": [2.58, -2.99, -1.65], "O259": [0.08, -4.13, 1.32], "O74": [0.7, -3.81, -2.29], "O117": [-4.06, -1.81, -0.91], "O268": [0.52, 4.77, -0.4], "O218": [-3.26, -0.79, -3.59], "O119": [-2.45, -4.76, -0.52], "Al180": [0.59, 5.18, 1.53], "In10": [0.85, -3.1, -4.47], "O104": [2.93, -3.05, -3.91], "In3": [1.47, 5.2, -2.14], "O112": [4.91, 2.75, -1.49], "O70": [4.76, -0.3, -3.38], "In31": [-5.23, 1.32, -2.62], "O245": [2.79, -0.56, -5.37], "O206": [-4.67, 1.74, -4.62], "O263": [1.24, -2.92, -6.66], "In38": [3.45, -5.03, -4.49], "In29": [3.36, -2.43, -6.39], "O261": [5.23, -1.61, -5.78], "O110": [4.07, -4.4, -6.32], "O64": [3.19, -1.69, -8.34]}}, "higher_forms_without_the_electronic_search": {"r²SCAN": [{"eV_higher": 0.23, "net_spin_moment_mu_B": 0, "new_bonds_angstrom": {"Ga7–O117": 2.08, "Ga8–O130": 1.89, "Ga8–O218": 2.09, "Zn47–O268": 2.17, "Zn59–O138": 2.18, "O82–Al149": 1.94, "O83–In271": 2.05, "O204–In271": 2.15, "O240–In271": 2.23, "O246–In271": 2.15, "O253–In271": 2.25}, "broken_bonds_angstrom": {"Ga8–O83": 3.08, "In31–O117": 3.61, "In40–O130": 2.59, "In40–O246": 2.71, "O82–Al171": 2.82, "O82–Al176": 2.99}}, {"eV_higher": 0.57, "net_spin_moment_mu_B": 0, "new_bonds_angstrom": {"Zn47–O268": 2.07, "O61–In271": 2.17, "O101–In271": 2.45, "Al172–O221": 1.95, "O204–In271": 2.22, "O240–In271": 2.22, "O246–In271": 2.1, "O253–In271": 2.26}, "broken_bonds_angstrom": {"In40–O246": 2.69, "O61–Al184": 2.69}}]}}, {"charge": "+2", "formation_energy_eV": {"HSE06": -3.22, "HISS": -4.23, "r²SCAN": -1.99}, "in_HSE06": {"net_spin_moment_mu_B": 1, "atoms": [{"atom": "In271", "bonds_angstrom": {"O246": 2.148, "O204": 2.18, "O240": 2.255, "O253": 2.358, "Ga11": 2.859}, "iao_charge": 0.96}, {"atom": "Zn47", "bonds_angstrom": {"O246": 1.957, "O216": 1.977, "O226": 2.043, "O268": 2.08}, "bond_angles_degrees": [77.4, 94.6, 98.1, 117.6, 132.0, 138.6], "iao_charge": 1.53, "iao_charge_in_the_clean_stack": 1.53}, {"atom": "O240", "bonds_angstrom": {"Al164": 1.815, "Al153": 1.848, "Al172": 2.101, "In271": 2.255}, "bond_angles_degrees": [88.0, 92.7, 100.6, 119.9, 125.3, 128.3], "iao_charge": -0.85, "iao_charge_in_the_clean_stack": -0.94}], "new_bonds_angstrom": {"Ga11–In271": 2.86, "Ga18–O129": 2.09, "Zn47–O268": 2.08, "Al172–O221": 2.01, "O204–In271": 2.18, "O240–In271": 2.25, "O246–In271": 2.15, "O253–In271": 2.36}, "broken_bonds_angstrom": {"Zn47–O240": 3.11}, "largest_move_of_a_host_atom_angstrom": {"within 5 Å": 0.86, "beyond": 0.2}, "hirshfeld_spins": {"In271": 0.44, "O101": 0.07}, "hyperfine_couplings_MHz": [{"atom": "In271", "isotope": "In-115", "isotropic": 9314.4, "principal_values": [9228.8, 9238.9, 9475.5]}, {"atom": "O101", "isotope": "O-17", "isotropic": -72.0, "principal_values": [-94.0, -61.2, -60.7]}, {"atom": "O193", "isotope": "O-17", "isotropic": -66.7, "principal_values": [-82.2, -59.2, -58.8]}, {"atom": "O246", "isotope": "O-17", "isotropic": -43.7, "principal_values": [-64.4, -33.4, -33.3]}], "localised_orbitals": [{"eV": 1.29, "spin": "up", "filling": 1.0, "share_on_the_near_atoms": 0.87, "largest_shares": {"In271": 0.39, "O101": 0.08, "O193": 0.07, "O246": 0.06}}, {"eV": 3.04, "spin": "down", "filling": 0.0, "share_on_the_near_atoms": 0.48, "largest_shares": {"In271": 0.22, "O101": 0.04, "O246": 0.04, "O193": 0.03}}], "included_correction_for_periodic_images_eV": 0.32, "near_atoms_angstrom": {"In271": [-0.09, 0.09, 0.02], "O246": [-0.14, 1.73, -1.37], "O204": [-2.19, 0.46, 0.44], "O240": [-0.13, 1.18, 1.99], "O253": [-1.09, -0.81, -1.91], "Ga11": [2.76, -0.05, -0.11], "O101": [2.15, -0.63, 1.64], "Ga8": [-2.55, -0.97, -0.81], "O61": [-1.07, -1.17, 2.47], "O193": [2.26, -0.96, -1.62], "O83": [-1.78, -2.35, 0.17], "Ga18": [-0.14, 0.54, -2.92], "Al172": [-2.01, 0.31, 2.35], "Zn47": [0.96, 2.95, -0.31], "Al164": [1.44, 0.63, 2.72], "O216": [2.57, 1.82, -0.17], "Al168": [-1.3, -2.82, 1.91], "Al153": [-0.76, 2.88, 2.35], "O226": [0.94, 3.45, 1.66], "O268": [0.48, 4.97, -0.37]}}, "change of HSE06's formation energy in a cell of twice the area, eV": -0.03}, {"charge": "+1", "formation_energy_eV": {"HSE06": -1.05, "HISS": -1.49, "r²SCAN": -0.66}, "in_HSE06": {"net_spin_moment_mu_B": 0, "atoms": [{"atom": "In271", "bonds_angstrom": {"O204": 2.264, "O246": 2.312, "O240": 2.413, "O253": 2.443, "Ga11": 2.659}, "iao_charge": 0.7}, {"atom": "Zn47", "bonds_angstrom": {"O246": 1.941, "O216": 1.962, "O226": 2.047, "O268": 2.133}, "bond_angles_degrees": [76.4, 94.2, 103.2, 114.6, 134.9, 135.1], "iao_charge": 1.52, "iao_charge_in_the_clean_stack": 1.53}, {"atom": "O240", "bonds_angstrom": {"Al164": 1.812, "Al153": 1.818, "Al172": 2.019, "In271": 2.413}, "bond_angles_degrees": [87.5, 95.1, 95.8, 121.3, 127.5, 128.0], "iao_charge": -0.87, "iao_charge_in_the_clean_stack": -0.94}], "new_bonds_angstrom": {"Ga11–In271": 2.66, "Zn47–O268": 2.13, "O204–In271": 2.26, "O240–In271": 2.41, "O246–In271": 2.31, "O253–In271": 2.44}, "broken_bonds_angstrom": {"Zn47–O240": 3.15}, "largest_move_of_a_host_atom_angstrom": {"within 5 Å": 0.81, "beyond": 0.33}, "localised_orbitals": [{"eV": 1.58, "spin": "both", "filling": 1.0, "share_on_the_near_atoms": 0.86, "largest_shares": {"In271": 0.37, "O101": 0.08, "O193": 0.08, "Ga11": 0.07}}], "included_correction_for_periodic_images_eV": 0.08, "near_atoms_angstrom": {"In271": [0.0, 0.0, 0.0], "O204": [-2.16, 0.5, 0.44], "O246": [-0.22, 1.8, -1.43], "O240": [-0.16, 1.19, 2.09], "O253": [-1.15, -0.81, -1.99], "Ga11": [2.66, -0.03, -0.09], "Ga8": [-2.54, -0.93, -0.79], "O101": [2.26, -0.62, 1.77], "O83": [-1.78, -2.33, 0.17], "Ga18": [-0.18, 0.57, -2.92], "O61": [-1.09, -1.18, 2.51], "Zn47": [0.92, 2.91, -0.31], "Al172": [-1.97, 0.33, 2.34], "O193": [2.45, -1.0, -1.66], "Al164": [1.43, 0.62, 2.75], "O216": [2.58, 1.87, -0.18], "Al168": [-1.32, -2.8, 1.91], "Al153": [-0.75, 2.89, 2.38], "O226": [0.93, 3.45, 1.66], "O268": [0.45, 4.99, -0.36]}}, "change of HSE06's formation energy in a cell of twice the area, eV": 0.01, "higher_forms_without_the_electronic_search": {"r²SCAN": [{"eV_higher": 1.18, "net_spin_moment_mu_B": 0, "new_bonds_angstrom": {"Ga8–O229": 1.92, "Ga11–In271": 2.56, "In25–O264": 2.14, "Zn47–O268": 1.99, "O134–Al171": 2.05, "Al172–O221": 1.94, "O204–In271": 2.11, "O246–In271": 2.27, "O253–In271": 2.15}, "broken_bonds_angstrom": {"Ga8–O253": 3.38, "In12–O268": 3.01, "In25–O229": 3.36, "O134–Al179": 2.71}}]}}], "charges_tried_and_not_held": {"HSE06": {"0": "an electron lay in the stack's own empty states, wholly or in part"}, "r²SCAN": {"0": "an electron lay in the stack's own empty states, wholly or in part"}}, "agreement_of_the_functionals": {"formation_energies_of_one_sign": "3 of 3"}, "run_times": ["r²SCAN relaxation in our DFT code (270 atoms): 64 s on 16 vCPUs (AMD EPYC).", "search of the defect's forms with the learned potential PET-MAD, 2 runs (271 atoms): 377 to 407 s each on 16 vCPUs (AMD EPYC, Intel Xeon).", "r²SCAN single point with a search for lower states in our DFT code (270 atoms): 129 s on 16 vCPUs (AMD EPYC).", "r²SCAN rough single points on the proposed forms in our DFT code, 8 runs (271 atoms): 85 to 191 s each on 16 vCPUs (AMD EPYC 9755, Intel Xeon 6975P-C, Intel Xeon Platinum 8488C).", "r²SCAN relaxation in our DFT code, 25 runs (270 to 271 atoms): 13 to 48 s each on one H100.", "relaxations with a learned potential, and not DFT, 6 runs (271 atoms): 9 to 21 s each on one shared H100.", "r²SCAN single point with a search for lower states in our DFT code, 3 runs (271 atoms): 12 to 18 s each on one H100.", "HSE06 relaxation in our DFT code, 2 runs (270 to 540 atoms): 25 to 32 s each on one H200.", "HSE06 single point with a search for lower states in our DFT code (270 atoms): 598 s on 32 vCPUs (AMD EPYC).", "HSE06 relaxation in our DFT code, 7 runs (271 to 541 atoms): 20 to 112 s each on one H100.", "HSE06 single point with a search for lower states in our DFT code, 5 runs (271 atoms): 39 to 42 s each on one H100.", "HISS single point with a search for lower states in our DFT code, 3 runs (271 atoms): 51 to 53 s each on one H100.", "HISS single point with a search for lower states in our DFT code (270 atoms): 909 s on 32 vCPUs (Intel Xeon).", "TASK single point with a search for lower states in our DFT code, 3 runs (271 atoms): 13 to 15 s each on one H100.", "TASK single point with a search for lower states in our DFT code (270 atoms): 136 s on 16 vCPUs (AMD EPYC)."]}